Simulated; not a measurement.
{"formula": "As4S3", "space_group": "Pnma", "property": "band gap", "method": {"name": "HSE06, without phonons or spin–orbit coupling, but for the values that name the coupling", "program": "dft", "known_error": ""}, "values": {"band_gap_eV": 2.71, "gap_type": "direct", "valence_top_at": "Γ", "conduction_bottom_at": "Γ", "least_direct_gap_eV": 2.71, "band_gap_with_spin_orbit_eV": 2.71}, "structure": {"cell": {"a": 9.148, "b": 7.949, "c": 10.197}, "sites": [["As", "4c", 0.02, 0.25, 0.0722], ["As", "4c", 0.1577, 0.25, 0.5593], ["As", "8d", 0.1483, 0.5929, 0.7805], ["S", "4c", 0.3963, 0.25, 0.6149], ["S", "8d", 0.1655, 0.0375, 0.4134]], "relaxed_in": "r²SCAN+rVV10", "starting_structure": "a measured one from the Crystallography Open Database"}, "ground_state": {"method": "r²SCAN+rVV10", "program": "dft", "energy_above_hull_meV_per_atom": 16, "band_gap_eV": 2.12, "magnetic_order": "none"}, "notes_on_the_results": {"notes": ["Spin–orbit coupling doesn't change the gap in r²SCAN on this structure, and so is taken not to change HSE06's."]}, "run_times": {"this_property": ["HSE06 single point with band energies (28 atoms, 3×3×3 k-mesh, bands at 7 k-points): 2.2 min on 32 vCPUs (Intel Xeon).", "r²SCAN single point, 2 runs (28 atoms): 20 s (3×3×3 k-mesh) and 28 s (54 k-points) on 4 vCPUs.", "r²SCAN single point with band energies, 2 runs (28 atoms, 3×3×3 k-mesh): 25 s (bands at 4 k-points) and 2.2 min (bands at 47 k-points) on 4 vCPUs (Intel Xeon).", "r²SCAN+SOC single point with band energies (28 atoms, 3×3×3 k-mesh, with a search for the band edges over many further k-points): 22 s on 16 vCPUs (AMD EPYC).", "Together these used 89 vCPU-minutes.", "Of these, the runs added for a study of the band edges with spin–orbit coupling (methods run: r²SCAN, r²SCAN+SOC) used 19 vCPU-minutes.", "A calculation may also rest on runs that weren't added for it."]}}